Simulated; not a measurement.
{"formula": "NbCo4Au", "space_group": "F-43m", "property": "orbital make-up of the electronic states", "method": {"name": "r²SCAN, with Löwdin's projections of the states", "program": "our DFT code", "known_error": "In our tests on 61 crystals, our DFT code and VASP agreed within 0.05 eV on a centre and 1 point on a share nine times in ten, but another choice of orbitals often changes a share by 10 to 60% of itself, and typically moves a centre by 0.1 eV, or by 0.3 for an early metal's d and 0.7 for a metal's p."}, "notes": ["Our DFT code projects the states on free atoms' orbitals, made orthogonal by Löwdin's method, and our own script averages over energy, so counts and shares are approximate.", "A shell's centre is the mean energy of the middle 80% of its filled states, over all its element's atoms, and its marks are the means around their 10% and 90% points. Its count includes its share of the bonds, so a formally empty shell has one too.", "Energies are from the Fermi level, and states are counted down to −12 eV, or −17 for Nb 4d. A shell may have gaps between its marks, so its centre is a mean and needn't be a level. Weight in a distant band can pull a mark far out, and the centre too.", "Densities of states are of both spins, and are converged to about 5%, except beside narrow peaks and in dips. Those at the Fermi level are averaged over about 0.1 eV, so beside a steep edge they take in its tail.", "The rest of the states lies in shells that aren't named, such as most elements' outer s, or in no orbital, as between the atoms. Most metals' empty p shells aren't projected on, so their neighbours' counts and shares take in part of that weight.", "These states are calculated without spin–orbit coupling, which would split Au 5d.", "The remaining notes are on the crystal's structure and ground state.", "r²SCAN puts the magnetic metals Cr, Fe and Co too low in energy beside many of their compounds, so one that has been made can seem unstable, most of all where that element is among its competing phases.", "r²SCAN can give a metal moments that are too large, or that the real one lacks, and can choose the wrong order."], "values": {"filled_shells": {"Nb 4d": {"electrons_per_atom": 4.4, "centre_eV": -2.99, "lower_mark_eV": -6.3, "upper_mark_eV": -0.7}, "Co 3d": {"electrons_per_atom": 7.8, "centre_eV": -2.91, "lower_mark_eV": -5.0, "upper_mark_eV": -0.9}, "Au 5d": {"electrons_per_atom": 9.6, "centre_eV": -5.53, "lower_mark_eV": -6.5, "upper_mark_eV": -2.8}}, "states_at_the_fermi_level_per_eV_per_atom": 0.97, "mean_states_per_eV_per_atom_in_ranges_from_the_fermi_level": {"−1.5 to 0 eV": 0.76, "−0.3 to 0 eV": 0.86, "0 to 0.3 eV": 1.22, "0 to 1.5 eV": 1.08}, "shares_at_the_fermi_level_percent": {"Co 3d": 84, "Nb 4d": 7, "Au 5d": 2, "the rest": 7}, "states_at_the_fermi_level_per_eV_per_atom_of_its_element": {"Nb 4d": 0.42, "Co 3d": 1.23, "Au 5d": 0.12}}, "structure": {"cell": {"a": 6.759}, "sites": [["Nb", "4a", 0, 0, 0], ["Co", "16e", 0.6257, 0.6257, 0.6257], ["Au", "4c", 0.25, 0.25, 0.25]], "relaxed_in": "r²SCAN", "starting_structure": "a calculated one from the Alexandria database"}, "ground_state": {"method": "r²SCAN", "program": "our DFT code", "energy_above_hull_meV_per_atom": 22, "magnetic_order": "ferrimagnetic"}, "notes_on_the_results": {"notes": ["Within 1.5 eV of the Fermi level the density of states, per eV and atom and averaged over about 0.1 eV, is highest (1.75) at +1.25 eV. It stays above half of that from +1.07 to +1.43 eV. Within 1.5 eV of the Fermi level it is lowest (0.40) at −0.65 eV."]}, "run_times": {"this_property": ["Our DFT code, r²SCAN single point with density of states (6 atoms, 9×9×9 k-mesh, 17×17×17 k-mesh for the density of states, spin-polarised): 73 s on 4 vCPUs (AMD EPYC)."]}}